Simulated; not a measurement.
{"formula": "Cs2RbBiCl6", "space_group": "P2_1/c", "property": "refractive index and optical absorption", "method": {"name": "r²SCAN with spin–orbit coupling, by independent particles, with the shift that would give HSE06's gap without the coupling, and without excitons, local fields or phonons", "program": "dft", "known_error": "In our tests it missed 15 measured gaps of compounds of Tl, Pb or Bi by 0.4 eV on average, mostly too low, and eight refractive indices were 4% too high."}, "notes": ["Each transition is smeared by 0.1 eV, which limits how well an onset is placed.", "The remaining notes are on the crystal's structure and ground state.", "Without spin–orbit coupling, the gap in r²SCAN+rVV10 of a compound of Pb, Bi or Po can be far wider than the real one, as it is in PbTe and Bi₂Te₃.", "With spin–orbit coupling a gap in r²SCAN+rVV10 is usually too narrow, so it needn't be nearer the real one than the gap without."], "caution": "The crystal's structure or ground state is in some doubt; see the notes after the results.", "values": {"refractive_index_at_long_wavelengths": 1.76, "electronic_permittivity": 3.1, "refractive_index_at_589_nm": 1.81, "refractive_index_at_589_nm_by_polarisation": {"at 23° from a": 1.81, "at 11° from c": 1.82, "along b": 1.82}, "birefringence_at_long_wavelengths": 0.013, "birefringence_at_589_nm": 0.014, "abbe_number": 18, "onset_of_direct_absorption_at_1_per_μm_eV": 3.92, "onset_above_band_gap_eV": 0.02, "onset_of_direct_absorption_at_10_per_μm_eV": 3.95, "direct_absorption_at_589_nm_per_μm": 0, "efficiency_of_an_ideal_solar_cell_0.5_μm_thick_by_direct_absorption_percent": 0.1}, "structure": {"cell": {"a": 7.621, "b": 8.342, "c": 13.735, "beta": 124.2}, "sites": [["Cs", "4e", 0.2802, 0.0752, 0.7519], ["Rb", "2a", 0, 0, 0], ["Bi", "2d", 0.5, 0, 0.5], ["Cl", "4e", 0.1834, 0.0229, 0.2689], ["Cl", "4e", 0.2431, 0.671, 0.0399], ["Cl", "4e", 0.3791, 0.219, 0.0459]], "relaxed_in": "r²SCAN+rVV10", "starting_structure": "a calculated one from the Alexandria database"}, "ground_state": {"method": "r²SCAN+rVV10", "program": "dft", "energy_above_hull_meV_per_atom": 21, "magnetic_order": "none"}, "notes_on_the_results": {"notes": ["Every transition is moved up by 0.52 eV, which without the coupling would make the least direct gap 5.06 eV, as in HSE06. The coupling narrows r²SCAN's least direct gap by 1.14 eV, to 3.39 eV, which the shift makes 3.92 eV. It narrows r²SCAN's band gap by 1.13 eV, and the same change turns the 5.02 eV in HSE06 into 3.89 eV.", "Up to 11 eV, the mean ε₂, smoothed by 0.1 eV, has 5 peaks, of which the lowest in energy and the most prominent are 3.1 at 4.1 eV, 4.3 at 5.5 eV, 4.7 at 7.3 eV and 3.1 at 9.1 eV.", "Without the coupling, by the same functional and shift, absorption would reach 1 per μm at 5.06 eV, which is 0.04 eV above its band gap of 5.02 eV; the index at 589 nm would be 1.78; the Abbe number would be 26.0; a film's efficiency would be 0.0%.", "The remaining notes are on the crystal's structure and ground state.", "Learned potentials relaxed some other structures of this formula and put them higher, and DFT didn't calculate them, so one may still be lower."]}, "run_times": {"this_property": ["r²SCAN single point (20 atoms, 18 k-points): 24 s on 4 vCPUs (Intel Xeon).", "r²SCAN single point (20 atoms, 60 k-points): 13 s on 16 vCPUs (Intel Xeon).", "r²SCAN single point with band energies, 2 runs (20 atoms, 18 k-points): 20 s (bands at 48 k-points) and 26 s (bands at 57 k-points) on 16 vCPUs (Intel Xeon).", "HSE06 single point with band energies (20 atoms, 8 k-points, bands at 6 k-points): 35 s on 32 vCPUs (Intel Xeon).", "r²SCAN+SOC single point with band energies (20 atoms, 18 k-points, with a search for the band edges over many further k-points): 36 s on 16 vCPUs (Intel Xeon).", "r²SCAN+SOC single point with independent-particle optics (20 atoms, 36 k-points, 288-point k-mesh for the optics, 412 bands): 13 min on 16 vCPUs (Intel Xeon).", "r²SCAN single point with independent-particle optics (20 atoms, 36 k-points, 288-point k-mesh for the optics, 206 bands): 1.9 min on 16 vCPUs (Intel Xeon).", "r²SCAN single point with independent-particle optics (20 atoms, 24 k-points, 12-point k-mesh for the optics, 206 bands, k·p interpolation between the k-points): 3.3 min on 4 vCPUs (Intel Xeon).", "Together these used 5.0 vCPU-hours."]}}